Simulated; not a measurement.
{"formula": "InAsSe3", "space_group": "Cmc2_1", "property": "refractive index and optical absorption", "method": {"name": "r²SCAN+rVV10 by independent particles, moved to HSE06's gap, without excitons, local fields, phonons or spin–orbit coupling", "program": "dft", "known_error": "In our tests on 54 crystals with direct gaps over 1.2 eV, it missed the refractive index measured below the gap by 3% on average, while Abbe numbers were about a quarter too high, and absorption near the edge was often only half the measured."}, "notes": ["Local fields would lower the index and the absorption most for light polarised perpendicular to its layers. In our tests on four layered semiconductors, that index less the one within the layers was 0.2 to 0.6 too high, so a large birefringence may be half the real one, and a small one many times too small or of the wrong sign.", "The onsets share the error of HSE06's gap. In our tests on 150 semiconductors to which it gave 1 to 4 eV, HSE06 missed the measured gap by 0.3 eV on average, and was up to about 1 eV too narrow in ionic ones.", "Coordinates of k are in the reciprocal axes of the conventional cell."], "caution": "Some of these results are doubtful; see the notes after them.", "values": {"refractive_index_at_long_wavelengths": 3.56, "electronic_permittivity": 12.7, "refractive_index_at_589_nm": 4.95, "refractive_index_at_589_nm_by_polarisation": {"along a": 5.78, "along b": 4.5, "along c": 4.47}, "birefringence_at_long_wavelengths": 0.317, "birefringence_at_589_nm": 1.303, "abbe_number": null, "onset_of_direct_absorption_at_1_per_μm_eV": 1.8, "onset_above_band_gap_eV": 0.57, "onset_of_direct_absorption_at_10_per_μm_eV": 2.04, "direct_absorption_at_589_nm_per_μm": 16, "efficiency_of_an_ideal_solar_cell_0.5_μm_thick_by_direct_absorption_percent": 16.5}, "structure": {"cell": {"a": 3.855, "b": 19.414, "c": 6.598}, "sites": [["In", "4a", 0, 0.162, 0], ["As", "4a", 0, 0.3522, 0.0001], ["Se", "4a", 0, 0.0791, 0.3424], ["Se", "4a", 0, 0.2502, 0.6535], ["Se", "4a", 0, 0.4164, 0.3236]], "relaxed_in": "r²SCAN+rVV10", "starting_structure": "a calculated one from the Alexandria database"}, "ground_state": {"method": "r²SCAN+rVV10", "program": "dft", "energy_above_hull_meV_per_atom": 4, "magnetic_order": "none"}, "notes_on_the_results": {"notes": ["Every transition is moved up by 0.33 eV, which makes the least direct gap 1.77 eV, as in HSE06. The band gap in HSE06 is 1.22 eV, and without phonons nothing is absorbed between the two.", "The transition across r²SCAN+rVV10's least direct gap, at a point near k = (0, 0.33, 0), is allowed: its Kane energy 2|p|²/m is 1.42 eV, as a mean over polarisations (0.00 along a, 4.0 along b and 0.29 along c).", "Some polarisation reaches 1 per μm at 1.77 eV, and at 1.96 eV all of them do, a spread of 0.20 eV. By axis, it is first reached at 1.96 eV along a, 1.77 eV along b and 1.83 eV along c.", "Up to 9 eV, the mean ε₂, smoothed, has peaks of 21 at 3.6 eV and 8.1 at 6.1 eV.", "Light of 589 nm lies above the direct gap, so the index there is the real part of a complex one, which we haven't tested and which can change fast with the wavelength. The mean index doesn't rise from 656 nm to 486, where it is 4.60 and 4.25, so it has no Abbe number.", "Sunlight (AM1.5G) offers 39.0 mA/cm² above the band gap of 1.22 eV, of which a film 500 nm thick on a mirror, with no reflection at its front, absorbs 19.8 by direct transitions. With only the radiative loss of a perfect absorber with that gap, a film's efficiency would be 16.5%. With so indirect a gap a real film also absorbs with a phonon's help, as silicon does, and could be far more efficient.", "Spin–orbit coupling, which is left out, narrows the band gap by 0.10 eV, and may move the onsets by as much.", "The remaining notes are on the crystal's structure and ground state.", "The crystal's relaxation moved far from the starting structure.", "At its size, the gap in r²SCAN+rVV10 is typically 20 to 40% too narrow, by our tests, and can be under half the real one."]}, "run_times": {"this_property": ["HSE06 single point with band energies (10 atoms, 80 k-points, bands at 6 k-points): 71 s on 16 vCPUs (AMD EPYC).", "r²SCAN+rVV10 single point with independent-particle optics, 2 runs (10 atoms, 60 k-points): 29 s (1 k-point for the optics, 16 empty bands) and 3.7 min (46 empty bands) on 4 vCPUs (AMD EPYC).", "Together these used 36 vCPU-minutes."]}}